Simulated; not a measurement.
{"formula": "Sr2HfNbO6", "space_group": "Fm-3m", "property": "a calculation that gave no result", "of": {"calculation": "magnetocrystalline anisotropy", "settings": {"functional": "r2SCAN", "self-consistent": false}}, "method": {"name": "magnetocrystalline anisotropy, for the crystal as relaxed in r²SCAN", "program": "dft"}, "notes": ["The remaining notes are on the crystal's structure and ground state.", "Without a U, r²SCAN can turn an insulating oxide or halide with moments into a metal.", "r²SCAN can give a metal moments that are too large, or that the real one lacks, and can choose the wrong order."], "caution": "The crystal's structure or ground state is in some doubt; see the notes after the results.", "structure": {"cell": {"a": 8.154}, "sites": [["Sr", "8c", 0.25, 0.25, 0.25], ["Hf", "4a", 0, 0, 0], ["Nb", "4b", 0.5, 0.5, 0.5], ["O", "24e", 0.253, 0, 0]], "relaxed_in": "r²SCAN", "starting_structure": "a calculated one from the Materials Project"}, "ground_state": {"method": "r²SCAN", "program": "dft", "energy_above_hull_meV_per_atom": 57, "magnetic_order": "ferromagnetic", "kind_of_order_is_decided_in_this_method": false}, "notes_on_the_results": {"notes": ["No orbital moments are given, since its moments vanish in this functional. By its cubic symmetry the crystal has no anisotropy of second order.", "The remaining notes are on the crystal's structure and ground state.", "The magnetic order is undecided, since the lowest states are too close to rank with confidence."]}, "run_times": {"this_calculation": ["r²SCAN single point with force-theorem magnetic anisotropy, stopped by an error, 3 runs (10 atoms, 7×7×7 k-mesh, spin-polarised): 14 to 27 s each on 16 vCPUs (Intel Xeon), summing to 56 s."]}}